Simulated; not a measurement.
{"formula": "Zr3Sn4Sb2", "space_group": "C2", "property": "orbital make-up of the electronic states", "method": {"name": "r²SCAN, with Löwdin's projections of the states", "program": "our DFT code", "known_error": "In our tests on 61 crystals, our DFT code and VASP agreed within 0.05 eV on a centre and 1 point on a share nine times in ten, but another choice of orbitals often changes a share by 10 to 60% of itself, and typically moves a centre by 0.1 eV, or by 0.3 for an early metal's d and 0.7 for a metal's p."}, "notes": ["Our DFT code projects the states on free atoms' orbitals, made orthogonal by Löwdin's method, and our own script averages over energy, so counts and shares are approximate.", "A shell's centre is the mean energy of the middle 80% of its filled states, over all its element's atoms, and its marks are the means around their 10% and 90% points. Its count includes its share of the bonds, so a formally empty shell has one too.", "Energies are from the Fermi level, and states are counted down to −17 eV. A shell may have gaps between its marks, so its centre is a mean and needn't be a level. Weight in a distant band can pull a mark far out, and the centre too.", "Densities of states are of both spins, and are converged to about 5%, except beside narrow peaks and in dips. Those at the Fermi level are averaged over about 0.1 eV, so beside a steep edge they take in its tail.", "The rest of the states lies in shells that aren't named, such as most elements' outer s, or in no orbital, as between the atoms. Most metals' empty p shells aren't projected on, so their neighbours' counts and shares take in part of that weight.", "These states are calculated without spin–orbit coupling, which would split Sb 5p and Sn 5p."], "structure": {"cell": {"a": 5.56, "b": 9.654, "c": 7.633, "beta": 90.4}, "sites": [["Zr", "2a", 0, 0, 0], ["Zr", "4c", 0.2428, 0.2418, 0.6623], ["Sn", "2a", 0, 0.331, 0], ["Sn", "2a", 0, 0.6678, 0], ["Sn", "4c", 0.2458, 0.9086, 0.6695], ["Sb", "4c", 0.2454, 0.5751, 0.6673]], "relaxed_in": "r²SCAN", "starting_structure": "a calculated one from the Materials Project"}, "values": {"filled_shells": {"Zr 4d": {"electrons_per_atom": 3.3, "centre_eV": -2.11, "lower_mark_eV": -6.3, "upper_mark_eV": -0.6}, "Sn 5s": {"electrons_per_atom": 1.4, "centre_eV": -7.46, "lower_mark_eV": -10.5, "upper_mark_eV": -2.9}, "Sn 5p": {"electrons_per_atom": 2.6, "centre_eV": -3.38, "lower_mark_eV": -8.5, "upper_mark_eV": -1.1}, "Sb 5s": {"electrons_per_atom": 1.6, "centre_eV": -9.8, "lower_mark_eV": -11.7, "upper_mark_eV": -4.5}, "Sb 5p": {"electrons_per_atom": 3.3, "centre_eV": -3.68, "lower_mark_eV": -7.5, "upper_mark_eV": -1.4}}, "states_at_the_fermi_level_per_eV_per_atom": 0.33, "mean_states_per_eV_per_atom_in_ranges_from_the_fermi_level": {"−1.5 to 0 eV": 0.52, "−0.3 to 0 eV": 0.26, "0 to 0.3 eV": 0.41, "0 to 1.5 eV": 0.49}, "shares_at_the_fermi_level_percent": {"Zr 4d": 54, "Sn 5p": 25, "Sb 5p": 10, "Sn 5s": 5, "Sb 5s": 2, "the rest": 4}, "states_at_the_fermi_level_per_eV_per_atom_of_its_element": {"Zr 4d": 0.52, "Sn 5s": 0.037, "Sn 5p": 0.18, "Sb 5s": 0.035, "Sb 5p": 0.15}}, "ground_state": {"method": "r²SCAN", "program": "our DFT code", "energy_above_hull_meV_per_atom": 20, "magnetic_order": "none"}, "notes_on_the_results": {"notes": ["Within 1.5 eV of the Fermi level the density of states, per eV and atom and averaged over about 0.1 eV, is highest (1.05) at the lower end of that range. Within 1.5 eV of the Fermi level it is lowest (0.26) at −0.15 eV."]}, "run_times": {"this_property": ["Our DFT code, r²SCAN single point with density of states (9 atoms, 320 k-points, 1,764-point k-mesh for the density of states): 70 s on 16 vCPUs (AMD EPYC)."]}}